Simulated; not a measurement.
{"formula": "Y6SnSb5", "space_group": "C2/m", "property": "Bader charges", "method": {"name": "r²SCAN+rVV10, with Bader's analysis of the density", "program": "our DFT code", "known_error": "In our tests on over 100 crystals, our DFT code's and VASP's mean charges of an element differed by 0.01 e in the median, and by about 0.3 e at most, in perchlorates, where our DFT code's match a calculation with all the electrons."}, "notes": ["A Bader charge is not an oxidation state: in a salt it's usually smaller, and in an alloy it also counts how the atoms share the space.", "Our own script averages the atoms' charges, and gives any maximum of the density on a bond between two like atoms of a non-metal or metalloid to those atoms.", "Electrons between the atoms, as in an electride, count as an atom's unless the density has a maximum there.", "The values leave out spin–orbit coupling."], "structure": {"cell": {"a": 7.574, "b": 13.128, "c": 7.573, "beta": 109.47}, "sites": [["Y", "4i", 0.25, 0, 0.7499], ["Y", "8j", 0.2502, 0.3333, 0.7507], ["Sn", "2a", 0, 0, 0], ["Sb", "2d", 0, 0.5, 0.5], ["Sb", "4g", 0, 0.3335, 0], ["Sb", "4h", 0, 0.1672, 0.5]], "relaxed_in": "r²SCAN+rVV10", "starting_structure": "a calculated one from the Alexandria database"}, "values": {"mean_charges_e": {"Y": 1.71, "Sn": -1.74, "Sb": -1.7}, "mean_basin_volumes_Å3": {"Y": 17.0, "Sn": 42.2, "Sb": 42.1}}, "ground_state": {"method": "r²SCAN+rVV10", "program": "our DFT code", "energy_above_hull_meV_per_atom": 47, "magnetic_order": "none"}, "run_times": {"this_property": ["Our DFT code, r²SCAN+rVV10 single point with Bader charges (12 atoms, 294 k-points): 21 s on 16 vCPUs (AMD EPYC)."]}}